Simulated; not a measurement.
{"material": "amorphous Ge₃₂As₂₉Se₃₉", "nominal_atomic_percent": {"As": 29.0, "Ge": 32.0, "Se": 39.0}, "how_its_cells_were_made": "A learned potential (a NEP) cooled 6 melts of about 100 atoms (starting temperature 1200 K) at 0.7 K/ps, under 0.3 GPa, and another, PET-MAD, annealed them. VASP, in r²SCAN+rVV10 without spin, then relaxed each glass's atoms and volume at 0 K. The melts were cooled under a load, which was chosen to bring six trial glasses near their measured densities. So fast a quench leaves more disorder than a real glass has, and the composition may really crystallise or unmix.", "cell": "Number 3 of 6. One cell's values scatter about the glass's.", "atoms_in_the_cell": {"As": 28, "Ge": 31, "Se": 38}, "structure": {"method": "A learned potential's quench, last relaxed in r²SCAN+rVV10 by our DFT code.", "cubic_cell_side_angstrom": 13.579, "positions_angstrom": {"As": [[10.03, 8.05, 12.6], [11.04, 7.4, 7.56], [5.97, 13.41, 11.69], [12.67, 6.95, 9.41], [12.46, 12.65, 6.84], [2.72, 3.85, 12.6], [12.91, 2.82, 8.18], [5.9, 12.18, 0.31], [0.62, 2.84, 5.95], [6.06, 4.93, 7.23], [2.6, 7.25, 10.33], [1.92, 0.74, 0.43], [1.88, 6.44, 6.47], [10.86, 10.22, 5.03], [0.07, 12.9, 9.81], [7.58, 12.93, 5.16], [4.99, 10.44, 6.14], [4.25, 12.16, 9.7], [4.69, 8.2, 5.13], [3.29, 1.48, 12.14], [6.97, 9.76, 9.81], [12.94, 5.83, 13.31], [4.61, 7.96, 9.13], [10.79, 5.65, 12.15], [13.15, 11.22, 4.88], [2.24, 3.05, 1.34], [2.22, 8.46, 5.04], [9.4, 4.61, 0.37]], "Ge": [[7.24, 5.02, 10.68], [5.04, 8.96, 2.31], [4.57, 2.77, 2.14], [2.35, 0.23, 10.17], [8.91, 5.11, 4.36], [10.97, 0.62, 5.55], [8.17, 8.97, 3.54], [4.25, 6.67, 7.05], [0.16, 4.72, 9.56], [12.07, 2.68, 4.7], [8.99, 8.39, 10.32], [10.56, 3.83, 7.9], [1.69, 7.34, 2.9], [3.81, 13.01, 1.38], [8.15, 6.74, 0.04], [3.72, 10.15, 8.26], [1.17, 7.79, 8.43], [0.31, 4.0, 11.96], [10.09, 12.67, 12.91], [7.68, 1.84, 5.54], [13.49, 11.57, 11.89], [12.54, 4.89, 1.98], [7.81, 11.77, 10.98], [7.19, 10.02, 7.22], [0.66, 0.41, 5.72], [1.07, 8.04, 13.23], [7.31, 1.61, 12.92], [5.43, 2.94, 5.92], [4.02, 1.07, 6.94], [2.75, 9.93, 0.24], [12.07, 1.26, 10.14]], "Se": [[2.91, 11.05, 2.44], [5.62, 13.42, 8.18], [12.2, 2.56, 2.31], [12.38, 8.41, 5.84], [8.14, 8.17, 5.86], [1.34, 10.13, 8.13], [2.58, 4.99, 9.44], [11.12, 4.71, 5.62], [9.17, 0.84, 0.65], [12.25, 12.4, 0.24], [4.72, 4.24, 4.05], [9.91, 12.97, 10.54], [2.26, 11.71, 12.25], [8.6, 2.79, 3.58], [2.81, 12.99, 5.74], [5.03, 0.65, 3.06], [13.36, 13.28, 3.54], [10.37, 5.94, 2.34], [13.02, 9.29, 11.67], [6.21, 3.4, 0.51], [8.57, 11.96, 7.16], [3.41, 6.71, 1.45], [10.56, 9.43, 8.8], [0.51, 5.4, 3.68], [6.19, 6.46, 12.24], [9.44, 1.62, 7.29], [0.07, 8.69, 1.84], [7.11, 7.14, 2.25], [8.59, 3.21, 11.52], [6.8, 10.76, 3.09], [8.61, 6.28, 9.19], [9.66, 12.99, 3.94], [12.69, 2.05, 12.4], [5.65, 3.88, 9.35], [8.61, 10.77, 13.06], [2.57, 2.01, 8.54], [10.38, 9.43, 2.82], [5.18, 9.91, 13.28]]}}, "density": {"method": "The volume that VASP's r²SCAN+rVV10 gave after the learned potential's quench.", "known_error": "It was about 4% under the measured density in 32 chalcogenide glasses and films.", "g_per_cm3": 4.87}, "thermal_conductivity": {"method": "Calculated by the harmonic theory of Allen and Feldman, in r²SCAN+rVV10 without spin, by our plane-wave PAW DFT code. That relaxed the cell's atoms again at its volume, to 0.003 eV/Å, and found its force constants by perturbation theory, at 300 eV and Γ. They were interpolated to 4×4×4 wavevectors, with the long-ranged forces of the Born charges. A mode's diffusivity sums its couplings to the others by the heat flux, and we gave that sum's delta function a Gaussian's standard deviation of 0.45 meV, which is four spacings of the lower half of the modes. The modes have Bose–Einstein statistics, and the structure is frozen at every temperature. Anharmonicity, the long free paths of sound waves, any electrons' heat and a film's interfaces are left out.", "known_error": "It usually reads low, and it failed its check on changes. For about 35 chalcogenide glasses and films at room temperature, it gave a median of about 0.75 of the measured value, and 0.6 to 1.15 for eight in ten. Most bulk selenides read about 0.7, as did Ge₂Sb₂Te₅, the best-measured film, while one laboratory's films and two Te-rich glasses mostly read high. It followed the changes among bulk Ge–Ga–Se glasses, but among like tellurides it did worse than assuming none. Other temperatures are unchecked, and many such glasses soften or crystallise below 600 K.", "at_300_k_w_per_m_k": 0.21, "along_x_y_and_z_at_300_k_w_per_m_k": [0.225, 0.209, 0.197], "by_temperature_w_per_m_k": {"100 K": 0.185, "150 K": 0.199, "200 K": 0.205, "250 K": 0.208, "300 K": 0.21, "400 K": 0.212, "500 K": 0.213, "600 K": 0.213}}, "dielectric_response": {"method": "Perturbation theory in r²SCAN+rVV10 by our DFT code, on one shifted k-point, with the ions' part from the harmonic modes at Γ. One soft mode can dominate that part in a cell.", "known_error": "These weren't checked against measurements, and defect levels in a quenched cell's gap can inflate them. In 99 chalcogenide cells the electronic constant was a median 6% above that of a method in VASP, and the static one 9%. In this cell, the program warned that the k-points may be too few for this response.", "electronic_dielectric_constant": 11.4, "static_dielectric_constant": 17.1, "mean_born_charges_e": {"As": 0.12, "Ge": 2.15, "Se": -1.84}}, "run_times": ["r²SCAN+rVV10 relaxation, perturbation theory with a field and Allen–Feldman sums in our DFT code (97 atoms): 914 s on 16 vCPUs (AMD EPYC)."]}